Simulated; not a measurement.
{"film": "amorphous In–Ga–Zn oxide (In:Ga:Zn = 2:1:1)", "defect": "one added H", "method": "Plane-wave PAW DFT in VASP 6.6.1, with the potentials In_d, Ga_d_GW, Zn, O and H, at 450 eV, in a periodic amorphous cell of about 72 metal atoms, made self-consistent at the one k-point (¼, ¼, ¼). Each run begins with a rough one in PBEsol, which in a charged cell gives a BRMIX warning, as it starts from neutral atoms. Every run is a single point at a structure that r²SCAN relaxed in our DFT code, in a cell that a learned potential had quenched. A defect's structure is a minimum from a search about one site. It needn't be the lowest there, nor its charge the stable one. The cell has one defect for about 100 O, and a uniform background cancels any charge. Its O are matched to the perfect film's by the least movement, which also names any vacant site, and a distance from the defect is from the nearest of that site and its H. r²SCAN and LAK are meta-GGAs, and HSE06 is a screened hybrid. A quadrupole coupling, as NMR sees it, is C_Q = eQV_zz/h, where V_zz is the largest principal value in size of the electric field gradient at the nucleus, with the atoms at rest and no spin. η is that tensor's asymmetry, from 0 to 1, and near 1 the sign of C_Q means little. Q is 2.85783 for ²H, −25.58 for ¹⁷O, 772 for ¹¹⁵In, 107 for ⁷¹Ga and 122 for ⁶⁷Zn, in mb (Pyykkö, Mol. Phys. 116, 1328, 2018), the last good to 8%. The cores are frozen, so their polarisation is left out. The atoms described are any H, any hydroxyl's O, the nearest metal to any H on metal and, where electrons are trapped, the nearby metal or pair of metals whose spheres gain most s electrons in r²SCAN. Beside an H, those must also match the metals that hold the electrons in our DFT code. If that leaves no O or no metal, the most changed one is added, which is that within 4 Å whose 1s level the defect moves most, up or down. In, Ga and Zn count as bonded to O within 2.65, 2.35 and 2.5 Å, and to H within 2.45, 2.2 and 2.25, and H to O within 1.3.", "film's_making": "The film is modelled by 8 cubic, periodic and stoichiometric cells of 171 atoms, with no surface and no hydrogen of their own. A learned potential cooled each from a melt, at 10 K/ps from 1,900 to 700 K, at no pressure. r²SCAN relaxed the cells to zero pressure, though a cube keeps a shear stress of about 1 GPa, and aged them: it put a vacancy (neutral, and +2) or a proton at each O, or a hydride beside each metal atom, relaxed, undid that and relaxed again, and kept any form that was over 0.04 eV lower with no O–O or metal–metal bond. A wider search can still find lower ones. A sputtered or ALD film isn't made so, and its structure may differ.", "known_errors": "Against PySCF's r²SCAN with all electrons in 11 small molecules, the gradients at In, Ga and Zn were on average 10 to 12% too small with the usual potentials, and 2 to 4% with semicore ones, which free the next s and p shells. With either they were about 4% too small at O, and 3% too large at H. In four cells of amorphous InGaZnO₄, semicore potentials raised In's by 10%, Ga's by 9% and Zn's by 4%. No value here is corrected for that. In five defects' cells with the usual potentials, a cutoff of 600 eV or four k-points moved an element's in r²SCAN by under 1% on average. No larger cell was tried, and no second code has repeated a film.", "lab_check": "Against seven measured couplings of Zn, Ga and O in crystalline oxides and hydroxides, r²SCAN's median miss was 20%, which misses our bar of 15%, LAK's 20% and HSE06's 18%. r²SCAN's were 20 to 26% too small at three Ga, 43% at the one Zn, and up to 17% too large at three O. With semicore potentials, which we tried afterwards, its median miss was 18%. We found none at In or H, or in a film.", "series": "Quadrupole couplings: added H atoms in amorphous In–Ga–Zn oxide (In:Ga:Zn = 2:1:1)", "cell": {"name": "cell 8, site 120", "atoms_with_no_defect": "In36 Ga18 Zn18 O99", "side_Å": 12.94, "film's_density_g/cm³": 6.1}, "charge": "+1", "hydrogen_is": "a hydroxyl", "atoms_within_4_Å_of_the_defect_or_described_below,_by_their_numbers_in_this_cell,_xyz_in_Å": "H 171: 0.00 0.00 0.00; O 87: 0.48 -0.85 -0.09; O 146: -1.50 1.12 -0.15; Ga 37: -0.52 -1.69 -1.42; In 31: 1.06 -1.47 1.90; O 130: 0.14 0.38 2.64; In 6: -1.36 1.69 1.84; O 163: -0.01 -0.55 -2.80; O 120: -2.31 -1.49 -1.37; O 109: 0.52 2.46 -1.78; Ga 49: -1.35 2.40 -1.44; O 166: 1.84 2.28 1.11; In 3: 1.76 0.62 -2.60; O 124: -0.92 -2.20 2.22; O 168: 3.15 0.29 -0.94; In 23: -3.39 -0.11 -0.23; O 150: -2.95 0.24 1.95; Ga 50: 1.41 3.34 -0.32; O 84: -0.15 -3.48 -1.58; O 139: 3.18 -1.56 1.47; O 170: 1.15 -3.60 1.14; O 116: -2.23 1.62 -2.83; Ga 41: 3.69 -1.40 -0.42", "about_this_form": ["A wider search in r²SCAN has since found a lower form at this site and charge.", "The film doesn't go back once this defect is undone, so its changes include a lasting rearrangement."], "nuclei": [{"nucleus": "²H of atom 171", "is": "a hydroxyl's H", "neighbours_(and_how_many_O_each_metal_has)": "nearest O at 0.983 and 1.87 Å; its O has Ga at 1.87 Å (4 O), In at 2.17 Å (6 O)", "C_Q_MHz": {"r²SCAN": 0.242, "LAK": 0.241, "HSE06": 0.243}, "η": {"r²SCAN": 0.09, "LAK": 0.09, "HSE06": 0.09}}, {"nucleus": "¹⁷O of atom 87", "is": "a hydroxyl's O", "neighbours_(and_how_many_O_each_metal_has)": "Ga at 1.87 Å (4 O), In at 2.17 Å (6 O); H at 0.983 Å", "from_the_defect_Å": 0.98, "in_the_perfect_film": "Ga at 1.81 Å (4 O), In at 2.08 Å (6 O)", "moved_from_there_Å": 0.7, "in_the_perfect_film_in_r²SCAN": {"C_Q_MHz": 4.15, "η": 1.0}, "C_Q_MHz": {"r²SCAN": 6.43, "LAK": 6.29, "HSE06": 6.57}, "η": {"r²SCAN": 0.7, "LAK": 0.81, "HSE06": 0.66}}, {"nucleus": "⁷¹Ga of atom 37", "is": "the most changed metal within 4 Å", "neighbours": "O at 1.80, 1.83, 1.86 and 1.87 Å; nearest metal Zn at 3.13 Å", "from_the_defect_Å": 2.27, "in_the_perfect_film": "O at 1.81, 1.82, 1.89 and 1.89 Å; nearest metal Zn at 3.11 Å", "moved_from_there_Å": 0.14, "in_the_perfect_film_in_r²SCAN": {"C_Q_MHz": -25.4, "η": 0.77}, "C_Q_MHz": {"r²SCAN": 15.0, "LAK": 15.0, "HSE06": 15.6}, "η": {"r²SCAN": 0.04, "LAK": 0.05, "HSE06": 0.05}}], "other_atoms_within_4_Å": {"columns": "the atom (and its neighbours), its distance from the defect in Å, C_Q in MHz in the perfect film in r²SCAN, the same here in r²SCAN, LAK and HSE06, and η here in r²SCAN", "rows": ["O 146 (In2Ga) 1.87 4.42 3.49 3.30 3.64 0.12", "In 31 (6 O) 2.63 -165 121 119 127 0.69", "O 130 (In3Zn) 2.67 -1.83 -1.93 -1.81 -2.06 0.36", "In 6 (5 O) 2.85 -284 291 288 304 0.85", "O 163 (In2GaZn) 2.86 2.37 2.66 2.53 2.80 0.60", "O 120 (InGa2) 3.07 6.13 5.82 5.45 6.02 0.11", "O 109 (InGa2Zn) 3.08 -3.48 -3.10 -3.04 -3.17 0.72", "Ga 49 (4 O) 3.10 15.4 -9.9 -9.8 -10.2 0.61", "O 166 (InGaZn) 3.13 5.11 4.96 4.63 5.18 0.78", "In 3 (6 O) 3.20 -265 -215 -212 -226 0.62", "O 124 (In3) 3.26 4.30 4.55 4.04 4.90 0.58", "O 168 (InGaZn2) 3.30 3.88 -4.17 -4.04 -4.34 0.95", "In 23 (6 O) 3.39 240 -248 -247 -261 0.84", "O 150 (In3Ga) 3.55 2.10 2.54 2.46 2.62 0.49", "Ga 50 (4 O) 3.64 16.3 15.5 15.6 16.3 0.34", "O 84 (In2Ga) 3.82 4.87 5.09 4.67 5.36 0.35", "O 139 (InGa2) 3.84 5.75 6.05 5.70 6.27 0.64", "O 170 (In4) 3.95 -1.20 -1.39 -1.30 -1.46 0.39", "O 116 (InGaZn) 3.95 5.41 5.89 5.57 6.07 0.07", "Ga 41 (4 O) 3.97 -16.3 21.6 21.7 22.3 0.71"]}, "run_times": ["r²SCAN ground state, with core levels and field gradients, in VASP, 2 runs (171 to 172 atoms): 694 to 1,074 s each on 16 vCPUs (AMD EPYC, Intel Xeon).", "LAK ground state, with core levels and field gradients, in VASP (172 atoms): 686 s on 16 vCPUs (Intel Xeon).", "HSE06 ground state, with core levels and field gradients, in VASP (172 atoms): 3,449 s on 16 vCPUs (AMD EPYC)."]}